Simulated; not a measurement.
{"formula": "V3CSe3", "space_group": "P2_1/m", "property": "electric field gradients and quadrupole couplings", "method": {"name": "r²SCAN", "program": "dft", "known_error": "In our tests on 74 crystals, none a known magnet or with a U, 83 quadrupole couplings lay typically 10% from the measured ones, but small ones can be far off, and in four salts with nearly degenerate d orbitals Fe's Mössbauer splittings were mostly 1.6 to 3 times too large."}, "notes": ["The gradients are for atoms at rest. Vzz is the tensor's principal value of largest size. A coupling is the size of eQVzz/h, for the isotope's tabulated quadrupole moment Q (Stone, IAEA, INDC(NDS)-0833, 2021). A site's number counts its element's sites in the structure's order.", "The gradients are those of the magnetic state, whose order, uneven filling of the orbitals or slight distortion can give a site a gradient or an asymmetry that the structure's symmetry forbids. Where it makes a site's atoms differ, the largest is given. An NQR line leaves out the hyperfine field of that order, which would split it.", "The remaining notes are on the crystal's structure and ground state.", "r²SCAN can give a metal moments that are too large, or that the real one lacks, and can choose the wrong order."], "caution": "Some of these results are doubtful; see the notes after them.", "structure": {"cell": {"a": 6.959, "b": 3.289, "c": 10.132, "beta": 91.58}, "sites": [["V", "2e", 0.0891, 0.25, 0.4052], ["V", "2e", 0.1192, 0.25, 0.8004], ["V", "2e", 0.697, 0.25, 0.3836], ["C", "2e", 0.1101, 0.25, 0.607], ["Se", "2e", 0.1254, 0.25, 0.1476], ["Se", "2e", 0.6234, 0.25, 0.6179], ["Se", "2e", 0.6335, 0.25, 0.1424]], "relaxed_in": "r²SCAN", "starting_structure": "a calculated one from the Alexandria database"}, "values": {"sites": {"V1": {"Vzz_1e21_V_per_m2": 0.97, "asymmetry": 0.48, "Vzz_axis": "along b", "isotope": "51V", "quadrupole_coupling_size_MHz": 1.23, "highest_NQR_line_MHz": 0.256}, "V2": {"Vzz_1e21_V_per_m2": -1.4, "asymmetry": 0.82, "Vzz_axis": "at 82° to its shortest bond (to C)", "isotope": "51V", "quadrupole_coupling_size_MHz": 1.75, "highest_NQR_line_MHz": 0.349}, "V3": {"Vzz_1e21_V_per_m2": -2.62, "asymmetry": 0.19, "Vzz_axis": "at 89° to its shortest bond (to C)", "isotope": "51V", "quadrupole_coupling_size_MHz": 3.29, "highest_NQR_line_MHz": 0.703}, "C": {"Vzz_1e21_V_per_m2": -0.94, "asymmetry": 0.4}, "Se1": {"Vzz_1e21_V_per_m2": -8.33, "asymmetry": 0.88}, "Se2": {"Vzz_1e21_V_per_m2": -9.08, "asymmetry": 0.84}, "Se3": {"Vzz_1e21_V_per_m2": -4.14, "asymmetry": 0.61}}}, "ground_state": {"method": "r²SCAN", "program": "dft", "energy_above_hull_meV_per_atom": 157, "magnetic_order": "antiferromagnetic"}, "notes_on_the_results": {"notes": ["By Löwdin's projections, V1's d orbitals hold 3.81 electrons, and dxy + dx²−y² − (dxz + dyz)/2 − dz² is 0.00, with z along the axis of Vzz; V2's d orbitals hold 3.81 electrons, and dxy + dx²−y² − (dxz + dyz)/2 − dz² is +0.02, with z along the axis of Vzz; V3's d orbitals hold 3.81 electrons, and dxy + dx²−y² − (dxz + dyz)/2 − dz² is −0.02, with z along the axis of Vzz. These counts move charge from anions to cations, so they compare only between sites with like neighbours, and to about 0.03 electron. A positive imbalance makes Vzz more positive, but uneven p orbitals, which aren't counted, often outweigh it.", "At C, Se1, Se2 and Se3, a coarser mesh of k-points may change the gradient by up to a quarter, or by 0.04 × 10²¹ V/m² where it is small.", "Where the asymmetry is near 1, Vzz's sign and axis say little."]}, "run_times": {"this_property": ["r²SCAN single point with electric field gradients, 2 runs (28 atoms, spin-polarised): 1.9 min (120 k-points) and 3.9 min (216 k-points) on 16 vCPUs (AMD EPYC).", "r²SCAN single point (28 atoms, 192 k-points, spin-polarised): 5.3 min on 16 vCPUs (AMD EPYC).", "Together these used 3.0 vCPU-hours."]}}